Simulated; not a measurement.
{"formula": "Nb5Se8", "space_group": "C2/m", "property": "one free layer's structure and bands, and the energy to peel it off the crystal", "method": {"name": "r²SCAN+rVV10", "program": "dft", "known_error": "Layers with moments or a Hubbard U are all but untested against measurement, and in our tests of r²SCAN+rVV10 on others its exfoliation energies lay within the wide scatter of measurements for three crystals and 35% under the one measurement for a fourth, and of gapless layers only graphene has been compared, whose work function it put 0.3 eV too low."}, "notes": ["The layer's values leave out spin–orbit coupling.", "The free layer keeps the order of spins that it has within the crystal, and no other was tried.", "r²SCAN can give a metal moments that the real one lacks, so the layer's may be false, and so may the bands that it has with them.", "The shortest contact between the crystal's layers is Se–Se.", "The layer was relaxed with about 14 Å of vacuum between its images, keeping its symmetry, and wasn't tested for distortions or unstable vibrations. Its cell is converged to about 0.3% by its stress, with any steps made between relaxations in fixed cells.", "The space group and the ground state are the bulk crystal's, as are the sizes of the errors in the later notes, though their warnings about the method hold for the layer too.", "The remaining notes are on the crystal's structure and ground state.", "r²SCAN+rVV10 can give a metal moments that are too large, or that the real one lacks, and can choose the wrong order."], "caution": "The crystal's structure or ground state is in some doubt; see the notes after the results.", "values": {"exfoliation_energy_meV_per_Å2": 27.5, "exfoliation_energy_meV_per_atom": 44, "layer_band_gap_eV": 0.0, "layer_states_at_fermi_level_per_eV_per_atom": 0.35, "layer_work_function_eV": 5.72, "layer_magnetic_order": "antiferromagnetic", "layer_thickness_between_outermost_nuclei_Å": 10.07, "layer_strain_when_freed_percent": {"least": -0.2, "greatest": 0.0}, "layer_spacing_in_the_crystal_Å": 13.02, "shortest_contact_between_layers_Å": 3.58}, "structure": {"free_layer": {"layer_group_in_its_standard_setting": "p2/m11", "cell": {"a": 6.041, "b": 6.861, "gamma": 90.0}, "columns": ["element", "x", "y", "height_Å", "moment_within_its_sphere_μB"], "atoms": [["Nb", 0.9969, 0.0, -3.348, -0.01], ["Nb", 0.9969, 0.5, -3.348, 0.01], ["Nb", 0.4826, 0.25, -3.347, 0.0], ["Nb", 0.4826, 0.75, -3.347, 0.0], ["Nb", 0.0, 0.0, 0.0, 0.89], ["Nb", 0.0, 0.5, 0.0, -0.89], ["Nb", 0.5174, 0.25, 3.347, 0.0], ["Nb", 0.5174, 0.75, 3.347, 0.0], ["Nb", 0.0031, 0.0, 3.348, -0.01], ["Nb", 0.0031, 0.5, 3.348, 0.01], ["Se", 0.3216, 0.0, -5.033, 0.0], ["Se", 0.3216, 0.5, -5.033, 0.0], ["Se", 0.8227, 0.25, -4.989, 0.0], ["Se", 0.8227, 0.75, -4.989, 0.0], ["Se", 0.8153, 0.25, -1.665, 0.0], ["Se", 0.8153, 0.75, -1.665, 0.0], ["Se", 0.3282, 0.0, -1.649, -0.01], ["Se", 0.3282, 0.5, -1.649, 0.01], ["Se", 0.6718, 0.0, 1.649, -0.01], ["Se", 0.6718, 0.5, 1.649, 0.01], ["Se", 0.1847, 0.25, 1.665, 0.0], ["Se", 0.1847, 0.75, 1.665, 0.0], ["Se", 0.1773, 0.25, 4.989, 0.0], ["Se", 0.1773, 0.75, 4.989, 0.0], ["Se", 0.6784, 0.0, 5.033, 0.0], ["Se", 0.6784, 0.5, 5.033, 0.0]], "relaxed_in": "r²SCAN+rVV10"}, "bulk_crystal": {"cell": {"a": 26.672, "b": 3.436, "c": 6.04, "beta": 102.4}, "sites": [["Nb", "2a", 0, 0, 0], ["Nb", "4i", 0.1287, 0, 0.1254], ["Nb", "4i", 0.3713, 0, 0.3601], ["Se", "4i", 0.0633, 0, 0.7319], ["Se", "4i", 0.1929, 0, 0.8613], ["Se", "4i", 0.3087, 0, 0.6409], ["Se", "4i", 0.4362, 0, 0.7545]], "relaxed_in": "r²SCAN+rVV10", "starting_structure": "a calculated one, made by putting other elements into a structure from the Materials Project or the Crystallography Open Database and relaxing it with the learned potential PET-OMat"}}, "ground_state": {"method": "r²SCAN+rVV10", "program": "dft", "energy_above_hull_meV_per_atom": 36, "magnetic_order": "antiferromagnetic"}, "notes_on_the_results": {"notes": ["The cell given is the layer's magnetic one, with 2 times the area of its chemical cell.", "The remaining notes are on the crystal's structure and ground state.", "The crystal lies 36 meV per atom above another structure of this formula, one built by analogy with a form of Nb₄VSe₈, in space group P6_3/mmc."]}, "run_times": {"this_property": ["r²SCAN+rVV10 single point, 11 runs (26 atoms, spin-polarised): from 48 s (72 k-points, cell with vacuum) to 2.8 min (360 k-points) on 16 vCPUs (AMD EPYC), summing to 24 min.", "r²SCAN+rVV10 relaxation in a fixed cell, 4 runs (26 atoms, 72 k-points, spin-polarised, cell with vacuum, 4 steps): 74 to 99 s each on 16 vCPUs (AMD EPYC), summing to 5.8 min.", "r²SCAN+rVV10 single point with band energies (26 atoms, 72 k-points, bands at 83 k-points, spin-polarised, cell with vacuum): 2.7 min on 16 vCPUs (AMD EPYC).", "Together these used 8.6 vCPU-hours."]}}